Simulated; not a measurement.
{"formula": "LaNiBi", "space_group": "F-43m", "property": "relaxed structure and formation energy", "method": {"name": "r²SCAN", "program": "dft", "known_error": "On compounds other than oxides and halides in our tests, it missed measured formation enthalpies by 0.06 eV per atom and volumes by 1.6% on average. Its competing phases and elements may have used one too. Put on one zero, their energies agreed within 0.13 meV per atom in nine of ten, but about one magnetic run in fifty ended in another state."}, "notes": ["A learned potential took the relaxation's first steps, and DFT finished it. No distortion of lower symmetry was looked for, except any that an order of spins or orbitals brings, so the crystal may be unstable against one.", "The values with spin–orbit coupling rest on a further run, with no atom moved. All the others leave it out. In our tests on four compounds of Pb, formation energies lay 0.12 eV per atom below measured enthalpies on average without the coupling, and 0.03 below with it.", "The hull is built from a list of measured and predicted phases of these elements, in the same method. Most of those were relaxed by a learned potential and then loosely by DFT, which in a few left the potential's cell as it was.", "In our tests the cohesive energies of 22 transition metals missed by 0.4 eV per atom on average, and a compound carries its elements' errors in proportion.", "Without spin–orbit coupling, which lowers free atoms of Tl, Pb, Bi and Po, the cohesive energy is too high.", "The formation energy is relative to double hcp La, ferromagnetic fcc Ni and rhombohedral Bi.", "Without spin–orbit coupling, the gap in r²SCAN of a compound of Pb, Bi or Po can be far wider than the real one, as it is in PbTe and Bi₂Te₃.", "With spin–orbit coupling a gap in r²SCAN is usually too narrow, so it needn't be nearer the real one than the gap without."], "caution": "Some of these results are doubtful; see the notes after them.", "structure": {"cell": {"a": 6.705}, "sites": [["La", "4a", 0, 0, 0], ["Ni", "4c", 0.25, 0.25, 0.25], ["Bi", "4b", 0.5, 0.5, 0.5]], "relaxed_in": "r²SCAN", "before_relaxation": {"source": "a calculated one from the Open Quantum Materials Database", "space_group": "F-43m", "cell": {"a": 6.692}, "sites": [["La", "4a", 0, 0, 0], ["Ni", "4c", 0.25, 0.25, 0.25], ["Bi", "4b", 0.5, 0.5, 0.5]]}}, "values": {"formation_energy_eV_per_atom": -0.76, "energy_above_hull_meV_per_atom": 115, "cohesive_energy_eV_per_atom": 4.38, "band_gap_eV": 0.5, "gap_is_direct": false, "least_direct_gap_eV": 0.89, "density_g_per_cm3": 8.96, "volume_Å3_per_atom": 25.12, "magnetic_order": "none", "formation_energy_with_spin_orbit_eV_per_atom": -0.732, "band_gap_with_spin_orbit_eV": 0.39, "least_direct_gap_with_spin_orbit_eV": 0.76, "dimensions_of_bonding": 3, "is_polar": false, "nearest_neighbours_Å": {"La–Ni": 2.9, "Ni–Bi": 2.9}, "neighbours": {"La": "4 Ni at 2.90 Å and 6 Bi at 3.35 Å", "Ni": "4 La at 2.90 Å and 4 Bi at 2.90 Å", "Bi": "4 Ni at 2.90 Å and 6 La at 3.35 Å"}, "lowest_mixture_of_other_formulas": [{"formula": "LaBi", "space_group": "Fm-3m", "share_of_atoms": 0.667, "formation_energy_eV_per_atom": -1.312, "structure_is_from": "the Materials Project"}, {"formula": "Ni", "share_of_atoms": 0.333}], "energy_above_that_mixture_meV_per_atom": 115}, "notes_on_the_results": {"notes": ["With a gap as narrow as this crystal's, r²SCAN can put the wrong valley lowest, as it does in Ge.", "Learned potentials relaxed some other structures of this formula and put them higher, and DFT didn't calculate them, so one may still be lower. The nearest is in space group P6_3/mmc, and is estimated to lie about 55 meV per atom higher.", "The relaxed crystal is itself among the listed phases, one built by analogy with a form of PrNiBi.", "No moments survive from a start with parallel spins.", "The band gap is indirect, from Γ to a point near k = (0.73, 0, 0). The least direct gap lies at Γ. Here k is in the reciprocal axes of the conventional cell.", "Spin–orbit coupling changes the gap little, and narrows the direct gaps little on average, so the bands are taken not to be inverted by it."]}, "run_times": {"relaxation_and_ground_state": ["The learned potential PET-OMat, first guess at the structure, which DFT may not use (3 atoms): 12 s on 4 vCPUs (AMD EPYC).", "r²SCAN single point, 3 runs (3 atoms): from 5 s (6×6×6 k-mesh) to 7 s (5×5×5 k-mesh, spin-polarised) on 4 vCPUs (AMD EPYC), summing to 18 s.", "r²SCAN relaxation (3 atoms, 6×6×6 k-mesh, 4 steps): 8 s on 4 vCPUs (AMD EPYC).", "r²SCAN single point with band energies, 2 runs (3 atoms, 7×7×7 k-mesh): 6 s (bands at 8 k-points) and 10 s (bands at 69 k-points) on 4 vCPUs (AMD EPYC).", "r²SCAN+SOC single point with band energies, 2 runs (3 atoms, 6×6×6 k-mesh): 14 s (bands at 9 k-points) and 18 s (with a search for the band edges over many further k-points) on 4 vCPUs (AMD EPYC).", "Together these used 5.7 vCPU-minutes."]}}